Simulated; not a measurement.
{"formula": "LaPtAlGe2", "space_group": "I4mm", "property": "relaxed structure and formation energy", "method": {"name": "r²SCAN", "program": "dft", "known_error": "On alloys and other crystals with few anions or none in our tests, it missed measured formation enthalpies by 0.05 eV per atom and volumes by 1.5% on average. Its competing phases and elements may have used any of our builds. Put on one zero, their energies agreed within 0.13 meV per atom in nine of ten, but about one magnetic run in fifty ended in another state."}, "notes": ["A learned potential took the relaxation's first steps, and DFT finished it. No distortion of lower symmetry was looked for, except any that an order of spins or orbitals brings, so the crystal may be unstable against one.", "The values with spin–orbit coupling rest on a further run, with no atom moved. All the others leave it out.", "The hull is built from a list of measured and predicted phases of these elements, in the same method. Most of those were relaxed by a learned potential and then loosely by DFT, which in a few left the potential's cell as it was.", "In our tests the cohesive energies of 22 transition metals missed by 0.4 eV per atom on average, and a compound carries its elements' errors in proportion.", "The states at the Fermi level are averaged over about 0.1 eV.", "The formation energy is relative to double hcp La, fcc Pt, fcc Al and diamond Ge.", "Our list of phases has no other structure of this formula, so none was compared."], "values": {"formation_energy_eV_per_atom": -0.856, "energy_above_hull_meV_per_atom": 79, "cohesive_energy_eV_per_atom": 5.05, "band_gap_eV": 0.0, "states_at_fermi_level_per_eV_per_atom": 0.38, "unenhanced_sommerfeld_coefficient_mJ_per_K2_per_mol_of_atoms": 0.89, "density_g_per_cm3": 8.34, "volume_Å3_per_atom": 20.16, "magnetic_order": "none", "formation_energy_with_spin_orbit_eV_per_atom": -0.849, "band_gap_with_spin_orbit_eV": 0.0, "states_at_fermi_level_with_spin_orbit_per_eV_per_atom": 0.37, "dimensions_of_bonding": 3, "is_polar": true, "nearest_neighbours_Å": {"Pt–Al": 2.42, "Pt–Ge": 2.53, "La–Ge": 3.32}, "neighbours": {"La": "8 Ge (4 at 3.32 and 4 at 3.38 Å), 4 Al at 3.35 Å and 5 Pt (4 at 3.47 and 1 at 3.60 Å)", "Pt": "1 Al at 2.42 Å, 4 Ge at 2.53 Å and 5 La (4 at 3.47 and 1 at 3.60 Å)", "Al": "1 Pt at 2.42 Å, 4 Ge at 2.65 Å and 4 La at 3.35 Å", "Ge": "2 Pt at 2.53 Å, 2 Al at 2.65 Å, 4 Ge at 3.18 Å and 4 La (2 at 3.32 and 2 at 3.38 Å)"}, "lowest_mixture_of_other_formulas": [{"formula": "La6Ge11", "space_group": "P2_1/c", "share_of_atoms": 0.378, "formation_energy_eV_per_atom": -0.808, "structure_is_from": "the Materials Project"}, {"formula": "Pt2Al3", "space_group": "P-3m1", "share_of_atoms": 0.333, "formation_energy_eV_per_atom": -1.083, "structure_is_from": "the Materials Project"}, {"formula": "LaPtGe2", "space_group": "Cmcm", "share_of_atoms": 0.267, "formation_energy_eV_per_atom": -1.011, "structure_is_by_analogy": true}, {"formula": "Ge", "share_of_atoms": 0.022}], "energy_above_that_mixture_meV_per_atom": 79}, "structure": {"cell": {"a": 4.5, "c": 9.953}, "sites": [["La", "2a", 0, 0, 0], ["Pt", "2a", 0, 0, 0.3613], ["Al", "2a", 0, 0, 0.6046], ["Ge", "4b", 0, 0.5, 0.2459]], "relaxed_in": "r²SCAN", "before_relaxation": {"source": "a calculated one from the Open Quantum Materials Database", "space_group": "I4mm", "cell": {"a": 4.512, "c": 10.047}, "sites": [["La", "2a", 0, 0, 0], ["Pt", "2a", 0, 0, 0.3604], ["Al", "2a", 0, 0, 0.6017], ["Ge", "4b", 0, 0.5, 0.2444]]}}, "notes_on_the_results": {"notes": ["No lower state came from starting with parallel spins."]}, "run_times": {"relaxation_and_ground_state": ["The learned potential PET-MAD, first guess at the structure, which DFT may not use (5 atoms): 10 s on 4 vCPUs (AMD EPYC).", "r²SCAN single point, 5 runs (5 atoms): from 8 s (5×5×5 k-mesh, spin-polarised) to 13 s (400 k-points, spin-polarised, light settings) on 4 vCPUs, summing to 55 s.", "r²SCAN relaxation, 2 runs (5 atoms): 15 s (400 k-points, 6 steps) and 16 s (864 k-points, 4 steps) on 4 vCPUs.", "r²SCAN single point with band energies (5 atoms, 432 k-points, bands at 199 k-points): 18 s on 4 vCPUs (AMD EPYC).", "r²SCAN single point with density of states (5 atoms, 243 k-points, 1,944-point k-mesh for the density of states): 16 s on 4 vCPUs (AMD EPYC).", "r²SCAN+SOC single point with density of states (5 atoms, 243 k-points, 1,944-point k-mesh for the density of states): 18 s on 16 vCPUs (AMD EPYC).", "Together these used 13 vCPU-minutes."]}}